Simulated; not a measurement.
{"formula": "Ba2Zn2O2TeSe", "space_group": "P3m1", "property": "band gap", "method": {"name": "HSE06, without phonons or spin–orbit coupling, but for the values that name the coupling", "program": "dft", "known_error": "In our tests on 150 semiconductors to which it gave 1 to 4 eV, HSE06 missed the measured gap by 0.3 eV on average, and was up to about 1 eV too narrow in ionic ones."}, "notes": ["The change that spin–orbit coupling makes to the gap is from HSE06 made self-consistent with it.", "In our tests on 16 gaps under 4 eV, HSE06 with the coupling was 0.2 eV narrower than measured on average, and it can be 1 eV narrower in an ionic crystal."], "values": {"band_gap_eV": 1.94, "gap_type": "direct", "valence_top_at": "Γ", "conduction_bottom_at": "Γ", "least_direct_gap_eV": 1.94, "band_gap_with_spin_orbit_eV": 1.65, "least_direct_gap_with_spin_orbit_eV": 1.65}, "structure": {"cell": {"a": 4.248, "c": 12.517}, "sites": [["Ba", "1a", 0, 0, 0], ["Ba", "1b", "1/3", "2/3", 0.4819], ["Zn", "1c", "2/3", "1/3", 0.2711], ["Zn", "1c", "2/3", "1/3", 0.7892], ["O", "1c", "2/3", "1/3", 0.4217], ["O", "1c", "2/3", "1/3", 0.9403], ["Te", "1a", 0, 0, 0.7044], ["Se", "1b", "1/3", "2/3", 0.2038]], "relaxed_in": "r²SCAN", "starting_structure": "a calculated one from the Open Quantum Materials Database"}, "ground_state": {"method": "r²SCAN", "program": "dft", "energy_above_hull_meV_per_atom": 43, "band_gap_eV": 1.48, "band_gap_with_spin_orbit_eV": 1.22, "magnetic_order": "none"}, "run_times": {"this_property": ["HSE06 single point with band energies (8 atoms, 144 k-points, bands at 1 k-point): 51 s on 16 vCPUs (AMD EPYC).", "HSE06 single point (8 atoms, 36 k-points): 11 s on 16 vCPUs (AMD EPYC).", "HSE06+SOC single point (8 atoms, 36 k-points): 68 s on 16 vCPUs (AMD EPYC).", "Together these used 35 vCPU-minutes."]}}